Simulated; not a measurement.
{"formula": "SrZrV2O8", "space_group": "C2/m", "property": "large polarons", "method": {"name": "r²SCAN, by Fröhlich's model and Feynman's solution of it, from the band masses, the Born charges and the vibrations at Γ", "program": "dft", "known_error": "In our tests on six simple semiconductors and halides, the electrons' coupling lay within 20% of the value that follows from measurements in five (listed by Devreese, arXiv:cond-mat/0004497) and was half of it in CuCl (whose measured phonon we took from memory), and holes, edges of d or f bands and compounds of Pb, Bi or Po weren't tested."}, "notes": ["Masses are in electron masses, at the polar phonons' energy from each band edge, and α is the Fröhlich coupling. The model leaves out short-range forces, which can trap a carrier whatever its α.", "Here k is in the reciprocal vectors of the cell that is given.", "The remaining notes are on the crystal's structure and ground state.", "In our tests on thirteen oxides of pentavalent V, the gap in r²SCAN was from 13% narrower than the measured one to 30% wider, and more often wider."], "caution": "Some of these results are doubtful; see the notes after them.", "structure": {"cell": {"a": 8.75, "b": 5.747, "c": 7.368, "beta": 91.09}, "sites": [["Sr", "2a", 0, 0, 0], ["Zr", "2c", 0, 0, 0.5], ["V", "4i", 0.3661, 0, 0.7278], ["O", "4i", 0.2318, 0, 0.5587], ["O", "4i", 0.2865, 0, 0.9282], ["O", "8j", 0.025, 0.2457, 0.2911]], "relaxed_in": "r²SCAN", "starting_structure": "a calculated one, made by putting other elements into a structure from the Materials Project or the Crystallography Open Database and relaxing it with the learned potential PET-OMat"}, "values": {"electron_frohlich_coupling": 4.1, "electron_polaron_binding_meV": 231, "electron_polaron_mass_m_e": 4.0, "hole_frohlich_coupling": 5.75, "hole_polaron_binding_meV": null, "hole_polaron_mass_m_e": null, "mean_longitudinal_polar_phonon_meV": 53}, "ground_state": {"method": "r²SCAN", "program": "dft", "energy_above_hull_meV_per_atom": 4, "magnetic_order": "none"}, "notes_on_the_results": {"notes": ["ε∞ is 3.67 and ε₀ is 15.5, and 1/ε∞ − 1/ε₀, as a mean over directions, is 0.204. The longitudinal polar modes that screen most lie between 16 and 121 meV. One mean stands for them only roughly.", "Electrons, at Γ: the conductivity mass is 1.2, and α uses ⟨√m⟩² = 1.3. Summed over the polar modes, α is 4.10, and with a mean phonon of 53 meV the length √(ħ/2mω) is 7.4 Å. The polaron is bound by 231 meV, and its mass is 4.0. With the band's anisotropy, the coupling is taken to add to the polaron's mass as α = 4.74 would in a round band. By direction and band, the masses run from about 0.73 to 3.7 or more, so one mass stands for them only roughly.", "Holes, at the zone-boundary point k = (0, 0, 0.5): the conductivity mass is 2.3, and α uses ⟨√m⟩² = 2.7. Summed over the polar modes, α is 5.75, and with a mean phonon of 54 meV the length √(ħ/2mω) is 5.1 Å. The polaron is bound by 346 meV, and its mass is 41. With the band's anisotropy, the coupling is taken to add to the polaron's mass as α = 7.29 would in a round band. By direction and band, the masses run from about 1.2 to 8.6 or more, so one mass stands for them only roughly. The polaron's binding and mass count as no value, since so strongly coupled a carrier may well trap itself and hop, which a large polaron's model doesn't describe."]}, "run_times": {"this_property": ["r²SCAN DFPT Γ-point phonons, permittivity and Born charges with their ground state (12 atoms, 48 k-points, further k-points of its own for the field's response): 21 s on 16 vCPUs (AMD EPYC).", "r²SCAN single point with band energies, 2 runs (12 atoms, 48 k-points, bands at 105 k-points): 7 to 8 s each on 16 vCPUs (AMD EPYC).", "Together these used 9.6 vCPU-minutes."]}}